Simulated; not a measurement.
{"formula": "Hf3Zr3FeGa2", "space_group": "P-62m", "property": "altermagnetism and spin splitting", "method": {"name": "r²SCAN", "program": "dft", "known_error": "Its classing of a given order agreed with a second analysis for all 137 antiferromagnets in our tests, so it is as sure as the calculated order and structure."}, "notes": ["The values leave out spin–orbit coupling.", "The remaining notes are on the crystal's structure and ground state.", "r²SCAN puts the magnetic metals Cr, Fe and Co too low in energy beside many of their compounds, so one that has been made can seem unstable, most of all where that element is among its competing phases.", "r²SCAN can give a metal moments that are too large, or that the real one lacks, and can choose the wrong order."], "caution": "The crystal's structure or ground state is in some doubt; see the notes after the results.", "values": {"is_altermagnet": false, "largest_spin_moment_within_a_sphere_μB": 1.36}, "structure": {"cell": {"a": 7.75, "c": 3.394}, "sites": [["Hf", "3f", 0.2479, 0, 0], ["Zr", "3g", 0.5995, 0, 0.5], ["Fe", "1b", 0, 0, 0.5], ["Ga", "2c", "1/3", "2/3", 0]], "relaxed_in": "r²SCAN", "starting_structure": "a calculated one from the Open Quantum Materials Database"}, "ground_state": {"method": "r²SCAN", "program": "dft", "energy_above_hull_meV_per_atom": 35, "magnetic_order": "antiferromagnetic"}, "notes_on_the_results": {"notes": ["In the calculated order, spins are parallel out to 6.79 Å, and opposed in 2/3 of the Fe–Fe pairs at 7.75 Å and in 2/3 at 8.46 Å. The real crystal's pattern can be another.", "It isn't an altermagnet, since a translation takes one spin's atoms to the other's, which makes the two spins' bands the same at every k-point. None of the orders that were searched is one.", "The remaining notes are on the crystal's structure and ground state.", "In its magnetic order, a distortion shifts atoms by up to 0.02 Å, which is averaged out in the structure that is given."]}}